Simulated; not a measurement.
{"formula": "C10H7ClN4O7", "space_group": "P-1", "property": "Bader charges", "method": {"name": "r²SCAN+rVV10, with Bader's analysis of the density", "program": "our DFT code", "known_error": "In our tests on over 100 crystals, our DFT code's and VASP's mean charges of an element differed by 0.01 e in the median, and by about 0.3 e at most, in perchlorates, where our DFT code's match a calculation with all the electrons."}, "notes": ["Sites are numbered by element in the order of the structure's list, and are given only where an element's atoms differ by 0.05 e or more.", "A Bader charge is not an oxidation state: in a salt it's usually smaller, and in an alloy it also counts how the atoms share the space.", "Our own script averages the atoms' charges, and gives any maximum of the density on a bond between two like atoms of a non-metal or metalloid to those atoms.", "The remaining notes are on the crystal's structure and ground state.", "In a crystal of molecules, the gap in r²SCAN+rVV10 was typically 35 to 45% narrower than by G₀W₀ in our tests."], "caution": "The crystal's structure or ground state is in some doubt; see the notes after the results.", "structure": {"cell": {"a": 7.127, "b": 9.334, "c": 9.227, "alpha": 83.56, "beta": 86.75, "gamma": 90.1}, "sites": [["C", "2i", 0.0041, 0.2179, 0.3701], ["C", "2i", 0.0106, 0.0025, 0.7487], ["C", "2i", 0.0812, 0.0847, 0.3389], ["C", "2i", 0.1745, 0.955, 0.8097], ["C", "2i", 0.1648, 0.7412, 0.6927], ["C", "2i", 0.1938, 0.5664, 0.1094], ["C", "2i", 0.2394, 0.2635, 0.5123], ["C", "2i", 0.2556, 0.8223, 0.7835], ["C", "2i", 0.2583, 0.0422, 0.4009], ["C", "2i", 0.3398, 0.6095, 0.2057], ["H", "2i", 0.0478, 0.8946, 0.2288], ["H", "2i", 0.0892, 0.4027, 0.0308], ["H", "2i", 0.3144, 0.5508, 0.3142], ["H", "2i", 0.3082, 0.3284, 0.5841], ["H", "2i", 0.3363, 0.7249, 0.2128], ["H", "2i", 0.4538, 0.1156, 0.5347], ["H", "2i", 0.4788, 0.5793, 0.1636], ["O", "2i", 0.0815, 0.6518, 0.0518], ["O", "2i", 0.1956, 0.4281, 0.092], ["O", "2i", 0.1902, 0.4962, 0.7389], ["O", "2i", 0.299, -0.0126, 0.0275], ["O", "2i", 0.2785, 0.174, 0.8652], ["O", "2i", 0.3424, 0.9299, 0.3817], ["O", "2i", 0.3648, 0.6061, 0.5601], ["N", "2i", 0.0823, 0.3068, 0.4584], ["N", "2i", 0.2593, 0.0458, 0.9081], ["N", "2i", 0.2463, 0.6033, 0.6608], ["N", "2i", 0.3273, 0.1395, 0.4866], ["Cl", "2i", 0.4612, 0.7617, 0.8529]], "relaxed_in": "r²SCAN+rVV10", "starting_structure": "a measured one from the Crystallography Open Database"}, "values": {"mean_charges_e": {"C": 0.57, "H": 0.25, "O": -0.79, "N": -0.45, "Cl": -0.11}, "charges_of_unlike_sites_e": {"C1": 0.57, "C2": 0.05, "C3": 0.01, "C4": 0.28, "C5": 0.28, "C6": 1.65, "C7": 1.22, "C8": 0.18, "C9": 1.47, "C10": -0.04, "H1": 0.16, "H2": 0.66, "H3": 0.08, "H4": 0.17, "H5": 0.08, "H6": 0.54, "H7": 0.07, "O1": -1.25, "O2": -1.24, "O3": -0.44, "O4": -0.45, "O5": -0.45, "O6": -1.23, "O7": -0.45, "N1": -1.26, "N2": 0.4, "N3": 0.43, "N4": -1.37}, "mean_basin_volumes_Å3": {"C": 8.2, "H": 4.9, "O": 16.5, "N": 11.1, "Cl": 25.9}}, "ground_state": {"method": "r²SCAN+rVV10", "program": "our DFT code", "energy_above_hull_meV_per_atom": 430, "magnetic_order": "none"}, "notes_on_the_results": {"notes": ["The remaining notes are on the crystal's structure and ground state.", "The crystal's relaxation moved far from the starting structure.", "Its volume ends 8% smaller than in the measured structure from which it began. The calculation leaves out thermal and zero-point expansion."]}, "run_times": {"this_property": ["Our DFT code, r²SCAN+rVV10 single point with Bader charges (58 atoms, 64 k-points): 60 s on 16 vCPUs (Intel Xeon)."]}}